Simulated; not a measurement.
{"step": "CH3N(CH)CH2* → CH3NCH2* + CH*", "face": "Ni₂Al₃(10-11)", "about": "Part of a network of reactions for the thermal atomic layer deposition of Ni2Al3 on itself. The slab was cut from the crystal at rev-vdW-DF2's lattice (a = 4.023, c = 4.895 Å), and is 8.5 Å thick, with its lowest 56% of atoms held and Al outermost. In rev-vdW-DF2 it had the lowest surface energy of 27 endings of 9 low-index faces that aren't polar, each in its smallest cell, at chemical potentials midway between those of the film's equilibria with its two neighbouring solids. In rev-vdW-DF2's tests of this slab with Cl, CO and an adatom, a finer k-mesh than the energies' moved an energy of adsorption by up to 0.01 eV (0.9%), a wider cell (where the site was the same) by 0.01 eV (0.9%), and more held layers by 0.04 eV (2.9%), where the percentages are of those energies' mean size.", "method": "Plane-wave PAW DFT in our DFT code. rev-vdW-DF2 made the structures and vibrations, from starts that learned potentials proposed, and r²SCAN+rVV10, optB88-vdW and RPBE are single points on those structures. optB88-vdW is close kin to rev-vdW-DF2, so their agreement shows little, and RPBE has no dispersion, so it binds large fragments too weakly. A star marks what is adsorbed. Each fragment is alone in its cell on a clean face, where a film that grows is crowded and rough. Energies are electronic, with no zero-point energy unless they say so. The slab is Al60Ni30, with its lowest 50 atoms held, in a cell of 1.21 nm² by 25 Å, with a dipole correction. Its k-mesh is 2×2 shifted for structures and 3×3 for energies, which are extrapolated from a Gaussian smearing of 0.2 eV. Each energy had a search for lower electronic states. rev-vdW-DF2's also tested for a magnet, and the other methods have spin only where it found one. Wavenumbers are with the slab held still, so by the reduced mass the stretch of a bond to one of its atoms is too low, by up to about half where that atom is much the lighter. Reactants and products are each at their lowest found, and apart, from runs that aren't among those timed here. Atoms count as bonded within 1.22 times the sum of their covalent radii plus 0.1 Å, and hollows of different stacking aren't told apart.", "search": "The learned potential PET-MAD began 18 scans and 40 guesses with the bonds half made, and refined the lowest, which it also tried at 24 other places. Another learned potential climbed from 32 copies of the lowest tops. DFT tried 3 of the lowest paths, and a lower one may exist. Moves between sites and conformers are taken to be faster than the step. One calculator jumped between all these structures, which is the likely cause of any warning on its trajectory's energy.", "known_errors": ["Against 15 barriers of small molecules on Ru, Rh, Ir and NiAl, derived from measurements (three are those of functionals that match molecular beams, one of them RPBE), the mean absolute error was 0.41 eV (46% of the mean size) in rev-vdW-DF2, 0.50 (55%) in r²SCAN+rVV10, 0.35 (39%) in optB88-vdW and 0.16 (18%) in RPBE. On average rev-vdW-DF2 put the 7 from the gas 0.56 eV (77%) too low, the 5 splittings on the surface 0.29 eV (31%) too low and the 3 recombinations 0.28 eV (22%) too high. In rev-vdW-DF2, 29 differences between them of over 0.2 eV (0.87 on average) were 58% off, and 86% had the right sign. So rev-vdW-DF2 missed our pass mark (0.2 eV and 25%, with differences under 50% off and 85% right in sign). RPBE met it. Trends between faces are barely tested. No measured case had a halogen, a precursor or a large ligand, or was on Mo or a silicide.", "A random 162 steps were searched again on PET-MAD alone, about three times as hard and from another seed. In rev-vdW-DF2 its top was over 0.1 eV lower (about 14% of a typical barrier) in 24, and that much higher in 11. Only 10 of the lower ones were converged saddles that lead to the products, and those were at most 0.5 eV lower.", "As a test of the program alone, VASP made r²SCAN+rVV10 single points on the same structures for 1099 steps of smaller fragments without spin. Its barriers differed from our DFT code's by a mean 0.004 eV (0.6% of their mean size), and by at most 0.03."], "outcome": "The top is a saddle that was converged on DFT's forces, with a negative curvature along its mode. DFT relaxations from its two sides gave the structures before and after it. Those could stop at 0.05 eV/Å, so either may be a shelf and no true minimum.", "top_above_the_reactants_eV": {"rev-vdW-DF2": 1.03, "r²SCAN+rVV10": 1.16, "optB88-vdW": 0.96, "RPBE": 0.93, "range": "0.23 eV, 23% of their mean size (0.20 eV without RPBE)"}, "reaction_energy_eV": {"rev-vdW-DF2": -1.4, "r²SCAN+rVV10": -1.55, "optB88-vdW": -1.46, "RPBE": -1.53, "range": "0.15 eV, 10% of their mean size (0.15 eV without RPBE)", "signs": "agree"}, "rates": {"about": "By transition-state theory, at kT/h over the highest in free energy of the top and the two sides, with no tunnelling, diffusion or count of equivalent paths. Where two fragments meet, a constant is per site, and is to be multiplied by both coverages. The adsorbate's atoms vibrate harmonically on a rigid slab, with imaginary modes and those under 50 cm⁻¹ raised to that, which understates the entropy of what is loosely bound.", "°C": [200, 300, 400], "forward": {"rev-vdW-DF2_zero_point_change_to_the_top_eV": -0.11, "rev-vdW-DF2_prefactor_over_the_top_at_300_°C_per_s": "2.8e+13", "log10_rate_constant_per_s": {"rev-vdW-DF2": [3.5, 5.3, 6.6], "r²SCAN+rVV10": [2.1, 4.2, 5.6], "optB88-vdW": [4.3, 6.0, 7.2], "RPBE": [4.6, 6.2, 7.4], "range": [2.5, 2.0, 1.8], "range_without_RPBE": [2.2, 1.8, 1.6]}}, "backward": {"rev-vdW-DF2_zero_point_change_to_the_top_eV": -0.03, "rev-vdW-DF2_prefactor_over_the_top_at_300_°C_per_s": "1.0e+13", "log10_rate_constant_per_s": {"rev-vdW-DF2": [-12.7, -8.2, -5.0], "r²SCAN+rVV10": [-15.7, -10.6, -7.1], "optB88-vdW": [-12.5, -8.0, -4.9], "RPBE": [-13.0, -8.5, -5.2], "range": [3.2, 2.6, 2.2], "range_without_RPBE": [3.2, 2.6, 2.2]}}}, "in_rev-vdW-DF2": {"apart": {"CH3N(CH)CH2*": "C to 2 Al; N to 1 Al; C to 1 Al", "CH3NCH2*": "C to 1 Al; N to 2 Al", "CH*": "C to 4 Al"}, "along_the_path": {"before": {"eV_against_the_top_on_the_structures_mesh": -0.93, "parting_C1–N3_Å": 1.53, "bonded": "C to 2 Al; N to 1 Al; C to 1 Al"}, "top": {"eV_against_the_top_on_the_structures_mesh": 0.0, "parting_C1–N3_Å": 2.33, "bonded": "C to 2 Al; N to 1 Al; C to 1 Al"}, "after": {"eV_against_the_top_on_the_structures_mesh": -2.47, "parting_C1–N3_Å": 3.35, "bonded": "C to 4 Al; N to 2 Al; C to 1 Al"}}, "at_the_top": {"bonds_to_the_slab_Å": {"C1–Al(s)": [1.93, 1.98], "N3–Al(s)": [1.94], "C4–Al(s)": [2.04]}, "own_bonds_Å": {"N3–C4": 1.47, "N3–C7": 1.46}, "bader_charge_e": -2.58, "bader_charges_e": {"C1": -1.38, "N3": -1.21, "C4": -0.31, "C7": 0.33}, "work_function_eV": {"clean": 3.87, "with_it": 3.8}, "largest_move_of_a_slab_atom_Å": 0.49, "wavenumbers_cm-1": "360i 103 158 179 232 260 298 394 499 559 590 622 685 733 885 1057 1078 1084 1131 1176 1381 1391 1421 1441 2810 2881 2912 2938 2976 3027", "structure_Å": "C1 0.00 0.00 1.41; H2 -0.10 0.31 2.46; N3 0.05 -2.28 1.89; C4 1.49 -2.53 2.03; H5 1.94 -1.80 2.74; H6 1.67 -3.54 2.44; C7 -0.70 -2.37 3.14; H8 -0.67 -3.39 3.55; H9 -1.76 -2.10 2.97; H10 -0.28 -1.68 3.90; Al(s) 1.44 0.16 0.07; Al(s) -1.29 -0.35 0.02; Al(s) -0.54 -3.08 0.23; Al(s) 2.23 -2.44 0.13"}}, "run_times": ["a search for a fragment's poses with the learned potential PET-MAD (100 atoms): 603 s on 16 vCPUs (Intel Xeon).", "a search for a step's saddles with the learned potential PET-MAD (100 atoms): 1,109 s on 16 vCPUs (Intel Xeon).", "rev-vdW-DF2 search for a saddle and its ends in our DFT code, with the learned potential PET-MAD choosing the steps (100 atoms): 1,971 s on 16 vCPUs (Intel Xeon).", "rev-vdW-DF2 relaxation of a slab in our DFT code (90 atoms): 31 s on 16 vCPUs (AMD EPYC).", "rev-vdW-DF2 single point on a slab in our DFT code, with a search for lower electronic states, 3 runs (90 to 100 atoms): 43 to 650 s each on 16 vCPUs (AMD EPYC, Intel Xeon).", "r²SCAN+rVV10 single point on a slab in our DFT code, with a search for lower electronic states, 2 runs (90 to 100 atoms): 135 to 183 s each on 16 vCPUs (AMD EPYC, Intel Xeon).", "optB88-vdW single point on a slab in our DFT code, with a search for lower electronic states, 2 runs (90 to 100 atoms): 32 to 67 s each on 16 vCPUs (AMD EPYC, Intel Xeon).", "RPBE single point on a slab in our DFT code, with a search for lower electronic states, 2 runs (90 to 100 atoms): 39 to 42 s each on 16 vCPUs (AMD EPYC).", "searches for saddles and their ends with a learned potential, and not DFT (100 atoms): 34 s on one shared H100.", "rev-vdW-DF2 force constants of an adsorbate by finite differences in our DFT code, 2 runs (100 atoms): 613 to 623 s each on 16 vCPUs (AMD EPYC, Intel Xeon)."]}